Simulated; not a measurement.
{"material": "amorphous Y₀.₈La₀.₂O₁.₅ on GaN", "family": "amorphous insulators on GaN and silicon carbide", "design": {"channel": "GaN", "host": "Y", "guest": "La", "share": 0.2, "nitrogen": 0}, "what": "one cell of amorphous Y₀.₈La₀.₂O₁.₅", "formula": "La8Y32O60", "method": "Quenched from the melt with the learned potential PET-MAD, which also gave the vibrations, and relaxed with its cell in r²SCAN (our DFT code). The gap with vibrations is from one snapshot, so its difference from the gap at rest is noisy. A gap is at Γ. It passes over one filled level for every 20 anions, and up to as many empty ones that are spread over fewer than ten atoms. The optical permittivity is from r²SCAN in VASP.", "check_against_measurements": {"summary": "Barriers for holes were compared with 18 photoemission values from three groups, mostly of simple oxides on GaN. A change of insulator within one group's values was 0.63 eV off, against 1.03 eV for predicting no change, but among the metal oxides alone it was hardly better than predicting no change. Barriers for electrons failed the same check (1.6 eV off, no better than no change), and oxynitrides, the interface's own dipole and the other properties are unchecked.", "properties": {"barrier for holes": {"bar": "missed, with an error in a change of 0.63 eV, where 0.5 was allowed and predicting no change gives 1.03", "least_change_taken_as_resolved": "0.65 eV"}}, "failed": {"barrier for electrons": "an error in a change of 1.63 eV, against a bar of 0.50 and 1.60 for predicting no change"}}, "known_limit": "Against 12 measured cases on GaN and SiC, ten of this method's conduction edges were within about 0.8 eV, as often high as low. MgO's was about 3 eV too low, and that of an oxide of Al and Ti 1.5 eV too high. So a change in the barrier for electrons between insulators was no better than predicting none.", "caveats": ["By our own rule, a cell is partly crystallised if its cations' strongest Bragg peak is over half a perfect crystal's. Glassy ones have 0.15 to 0.4 of it, and some lie between.", "The hybrid's gaps of these glasses can miss those of real films by about 2 eV either way. Silica's is 9.9 eV against a measured 8.9 (Afanas'ev and Stesmans, 2000), and MgO's barriers on GaN are 2.3 eV for holes and 0.1 for electrons, against a measured 1.2 and 2.8 (Supardan and colleagues, 2019)."], "quench_ps": 13.8, "partly_crystallised": true, "density_g_cm3": 5.103, "optical_permittivity_zz": 3.738, "gap_ev": {"r2scan": 4.01, "hse06": 4.971, "dielectric_dependent_pbe0": 5.856, "dielectric_dependent_pbe0_with_vibrations": 5.576}, "cations": {"La": {"anions_around": 6.5, "median_bond_angstrom": 2.456}, "Y": {"anions_around": 5.906, "median_bond_angstrom": 2.266}}, "largest_force_left_ev_angstrom": 0.029, "structure_from_learned_potential": {"lattice_angstrom": [[11.745, 0.0, 0.0], [0.0, 11.745, 0.0], [0.0, 0.0, 11.745]], "sites_fractional": [["O", 0.5608, 0.9588, 0.4774], ["Y", 0.5744, 0.9924, 0.8119], ["O", 0.7355, 0.4802, 0.2267], ["O", 0.9056, 0.907, 0.8099], ["Y", 0.1237, 0.5367, 0.551], ["Y", 0.0226, 0.789, 0.154], ["O", 0.9963, 0.4339, 0.6386], ["Y", 0.4097, 0.533, 0.3962], ["O", 0.2847, 0.9617, 0.5824], ["O", 0.5174, 0.4074, 0.2964], ["Y", 0.0366, 0.9993, 0.9223], ["O", 0.7105, 0.309, 0.417], ["Y", 0.6721, 0.2873, 0.2349], ["O", 0.5157, 0.4645, 0.529], ["O", 0.2316, 0.1852, 0.6599], ["La", 0.5166, 0.7322, 0.9052], ["Y", 0.8495, 0.0339, 0.6686], ["Y", 0.2184, 0.2559, 0.0334], ["O", 0.0941, 0.1826, 0.1618], ["Y", 0.2036, 0.5505, 0.1701], ["O", 0.8552, 0.8524, 0.0815], ["O", 0.5972, 0.6699, 0.3223], ["Y", 0.9427, 0.2539, 0.0974], ["La", 0.563, 0.5131, 0.1159], ["O", 0.4364, 0.1158, 0.8674], ["O", 0.2904, 0.3965, 0.4333], ["O", 0.4308, 0.6455, 0.7357], ["O", 0.0339, 0.755, 0.9505], ["O", 0.9706, 0.1665, 0.6773], ["Y", 0.8191, 0.771, 0.9113], ["Y", 0.0366, 0.7894, 0.7189], ["O", 0.1601, 0.1352, 0.8877], ["La", 0.1112, 0.0819, 0.5296], ["O", 0.6262, 0.0247, 0.9806], ["O", 0.2108, 0.7402, 0.1658], ["O", 0.1707, 0.897, 0.8138], ["O", 0.3138, 0.3502, 0.9063], ["O", 0.2397, 0.1465, 0.3704], ["O", 0.409, 0.7224, 0.4694], ["Y", 0.3363, 0.7812, 0.6402], ["Y", 0.8824, 0.3053, 0.5156], ["Y", 0.0303, 0.5635, 0.9394], ["La", 0.5851, 0.5141, 0.7039], ["O", 0.1314, 0.9355, 0.0681], ["O", 0.4193, 0.885, 0.7793], ["O", 0.681, 0.0987, 0.7155], ["Y", 0.3933, 0.0293, 0.4469], ["O", 0.1124, 0.5224, 0.3457], ["Y", 0.3186, 0.5184, 0.826], ["Y", 0.8572, 0.5603, 0.6313], ["O", 0.5029, 0.5111, 0.91], ["O", 0.743, 0.3977, 0.6415], ["O", 0.2549, 0.3694, 0.1853], ["O", 0.899, 0.6326, 0.8069], ["O", 0.4956, 0.3338, 0.721], ["O", 0.2291, 0.4384, 0.6823], ["O", 0.0183, 0.5849, 0.1174], ["Y", 0.1272, 0.3164, 0.3214], ["La", 0.09, 0.2942, 0.7642], ["O", 0.1875, 0.6779, 0.6724], ["O", 0.406, 0.8317, 0.043], ["O", 0.8999, 0.7141, 0.2788], ["La", 0.3972, 0.7743, 0.2378], ["O", 0.9849, 0.6808, 0.5602], ["O", 0.6894, 0.6346, 0.5696], ["Y", 0.6946, 0.032, 0.364], ["O", 0.8606, 0.4914, 0.4506], ["La", 0.6238, 0.233, 0.5826], ["Y", 0.3468, 0.3189, 0.5942], ["O", 0.5812, 0.32, 0.067], ["Y", 0.9424, 0.8186, 0.4323], ["O", 0.3346, 0.1529, 0.1347], ["O", 0.4476, 0.2014, 0.4893], ["O", 0.7938, 0.1514, 0.2038], ["Y", 0.7761, 0.0208, 0.0768], ["O", 0.7619, 0.8572, 0.4046], ["O", 0.045, 0.3663, 0.965], ["Y", 0.3919, 0.2626, 0.2942], ["O", 0.797, 0.1162, 0.5051], ["Y", 0.6763, 0.4938, 0.4154], ["O", 0.956, 0.347, 0.2542], ["O", 0.2177, 0.5985, 0.9585], ["O", 0.3847, 0.5826, 0.2123], ["O", 0.051, 0.2554, 0.4736], ["O", 0.9883, 0.923, 0.5855], ["Y", 0.2239, 0.7961, 0.9766], ["Y", 0.4865, 0.2936, 0.904], ["Y", 0.1832, 0.0284, 0.2256], ["Y", 0.9249, 0.5242, 0.2772], ["O", 0.6633, 0.8179, 0.8201], ["La", 0.4806, 0.0306, 0.1113], ["O", 0.9047, 0.1125, 0.9819], ["O", 0.5462, 0.1453, 0.2755], ["O", 0.3536, 0.9562, 0.2775], ["O", 0.6702, 0.6875, 0.0415], ["Y", 0.7295, 0.7626, 0.2109], ["Y", 0.6052, 0.7739, 0.4787], ["O", 0.0551, 0.9138, 0.3141], ["Y", 0.2901, 0.0424, 0.7749], ["O", 0.6474, 0.9293, 0.2049]]}, "structure_after_r2scan": {"lattice_angstrom": [[12.042, -0.209, -0.296], [-0.209, 11.84, 0.03], [-0.296, 0.03, 11.232]], "sites_fractional": [["O", 0.552, 0.9486, 0.4771], ["Y", 0.5804, 0.9932, 0.7911], ["O", 0.7439, 0.4734, 0.2348], ["O", 0.9033, 0.8971, 0.8014], ["Y", 0.1112, 0.5469, 0.5618], ["Y", 0.0112, 0.7786, 0.1472], ["O", 0.0232, 0.4833, 0.7257], ["Y", 0.418, 0.5336, 0.3941], ["O", 0.282, 0.9621, 0.57], ["O", 0.5221, 0.4097, 0.2909], ["Y", 0.0362, 0.0188, 0.9023], ["O", 0.7041, 0.2994, 0.4205], ["Y", 0.6665, 0.2881, 0.223], ["O", 0.5239, 0.4673, 0.5349], ["O", 0.2479, 0.183, 0.661], ["La", 0.5074, 0.7502, 0.9064], ["Y", 0.8601, 0.0245, 0.6596], ["Y", 0.2103, 0.2684, 0.033], ["O", 0.0972, 0.1804, 0.1645], ["Y", 0.1994, 0.5545, 0.1627], ["O", 0.8463, 0.8448, 0.0817], ["O", 0.6019, 0.66, 0.3297], ["Y", 0.9439, 0.2476, 0.098], ["La", 0.5615, 0.5238, 0.1158], ["O", 0.4543, 0.1145, 0.866], ["O", 0.3142, 0.3822, 0.4174], ["O", 0.4309, 0.6539, 0.7297], ["O", 0.0251, 0.7378, 0.9276], ["O", 0.0024, 0.124, 0.7196], ["Y", 0.8062, 0.7675, 0.9004], ["Y", 0.0428, 0.7919, 0.7236], ["O", 0.181, 0.1336, 0.8969], ["La", 0.1169, 0.077, 0.535], ["O", 0.625, 0.992, 0.9738], ["O", 0.201, 0.7437, 0.1739], ["O", 0.171, 0.904, 0.8143], ["O", 0.2874, 0.358, 0.8831], ["O", 0.2356, 0.1463, 0.3719], ["O", 0.4108, 0.7215, 0.4595], ["Y", 0.3382, 0.785, 0.6272], ["Y", 0.8869, 0.2787, 0.4391], ["Y", 0.0112, 0.5466, 0.9224], ["La", 0.5881, 0.5244, 0.7249], ["O", 0.1111, 0.9283, 0.0614], ["O", 0.4205, 0.8932, 0.7686], ["O", 0.6994, 0.0915, 0.6988], ["Y", 0.3952, 0.0367, 0.4429], ["O", 0.116, 0.5187, 0.3582], ["Y", 0.305, 0.534, 0.8172], ["Y", 0.8578, 0.5451, 0.6501], ["O", 0.4765, 0.5218, 0.9198], ["O", 0.7321, 0.408, 0.661], ["O", 0.2468, 0.377, 0.1883], ["O", 0.8439, 0.6017, 0.837], ["O", 0.5011, 0.3387, 0.7346], ["O", 0.2398, 0.4453, 0.6526], ["O", 0.014, 0.5789, 0.1185], ["Y", 0.1441, 0.3204, 0.3386], ["La", 0.1071, 0.2953, 0.7525], ["O", 0.1933, 0.6848, 0.6747], ["O", 0.3893, 0.8427, 0.0377], ["O", 0.8933, 0.7047, 0.2815], ["La", 0.3853, 0.7836, 0.2454], ["O", 0.976, 0.681, 0.5702], ["O", 0.7016, 0.63, 0.5755], ["Y", 0.6848, 0.0305, 0.37], ["O", 0.8757, 0.4706, 0.4658], ["La", 0.6305, 0.2502, 0.6051], ["Y", 0.3588, 0.3202, 0.5961], ["O", 0.5933, 0.3372, 0.0508], ["Y", 0.9348, 0.8161, 0.436], ["O", 0.3761, 0.2066, 0.0928], ["O", 0.4577, 0.2015, 0.4952], ["O", 0.7898, 0.1594, 0.2008], ["Y", 0.7746, 0.0135, 0.078], ["O", 0.7574, 0.8545, 0.4169], ["O", 0.0417, 0.3549, 0.9702], ["Y", 0.3993, 0.2689, 0.2867], ["O", 0.8362, 0.1008, 0.4796], ["Y", 0.6825, 0.4891, 0.4253], ["O", 0.9606, 0.3351, 0.2739], ["O", 0.2062, 0.5991, 0.9593], ["O", 0.3822, 0.5935, 0.2065], ["O", 0.0611, 0.274, 0.5109], ["O", 0.9997, 0.9205, 0.5839], ["Y", 0.209, 0.7954, 0.9765], ["Y", 0.4596, 0.2977, 0.9191], ["Y", 0.1649, 0.0183, 0.2259], ["Y", 0.9281, 0.5209, 0.2807], ["O", 0.6528, 0.8149, 0.7956], ["La", 0.476, 0.0381, 0.0938], ["O", 0.9044, 0.1036, 0.9869], ["O", 0.545, 0.144, 0.2701], ["O", 0.3452, 0.9745, 0.2583], ["O", 0.6542, 0.6943, 0.0438], ["Y", 0.7251, 0.7633, 0.2175], ["Y", 0.6099, 0.7669, 0.4921], ["O", 0.046, 0.9073, 0.3123], ["Y", 0.2986, 0.0424, 0.7802], ["O", 0.6508, 0.9311, 0.2087]]}, "run_times": ["r²SCAN and HSE06 on the channel's crystal in our DFT code (4 atoms): 11 s on 16 vCPUs (Intel Xeon).", "melt, quench and vibrations of the glass with PET-MAD, 6 runs (100 atoms): 1,432 to 2,539 s each on 4 vCPUs (AMD EPYC).", "r²SCAN relaxation of the glass in our DFT code, 6 runs (100 atoms): 116 to 353 s each on 16 vCPUs (AMD EPYC, Intel Xeon).", "levels of the glass in our DFT code, once with HSE06 and twice with dielectric-dependent PBE0, 6 runs (100 atoms): 245 to 661 s each on 16 vCPUs (AMD EPYC, Intel Xeon).", "melt and quench of the insulator on the channel with PET-MAD, 10 runs (277 atoms): 1,016 to 1,407 s each on 16 vCPUs (AMD EPYC, Intel Xeon).", "r²SCAN relaxation of the stack in our DFT code, 10 runs (367 atoms): 399 to 888 s each on 16 vCPUs (AMD EPYC, Intel Xeon)."]}